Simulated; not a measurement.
{"film": "amorphous Ga–Zn oxide (Ga:Zn = 1:5)", "defect": "an oxygen vacancy", "method": "Plane-wave PAW DFT in VASP 6.6.1, with the potentials In_d, Ga_d_GW, Zn, O and H, at 450 eV, in a periodic amorphous cell of about 72 metal atoms, made self-consistent at the one k-point (¼, ¼, ¼). Each run begins with a rough one in PBEsol, which in a charged cell gives a BRMIX warning, as it starts from neutral atoms. Every run is a single point at a structure that r²SCAN relaxed in our DFT code, in a cell that a learned potential had quenched. A defect's structure is a minimum from a search about one site. It needn't be the lowest there, nor its charge the stable one. The cell has one defect for about 100 O, and a uniform background cancels any charge. Its O are matched to the perfect film's by the least movement, which also names any vacant site, and a distance from the defect is from the nearest of that site and its H. r²SCAN and LAK are meta-GGAs, and HSE06 is a screened hybrid. A quadrupole coupling, as NMR sees it, is C_Q = eQV_zz/h, where V_zz is the largest principal value in size of the electric field gradient at the nucleus, with the atoms at rest and no spin. η is that tensor's asymmetry, from 0 to 1, and near 1 the sign of C_Q means little. Q is 2.85783 for ²H, −25.58 for ¹⁷O, 772 for ¹¹⁵In, 107 for ⁷¹Ga and 122 for ⁶⁷Zn, in mb (Pyykkö, Mol. Phys. 116, 1328, 2018), the last good to 8%. The cores are frozen, so their polarisation is left out. The atoms described are any H, any hydroxyl's O, the nearest metal to any H on metal and, where electrons are trapped, the nearby metal or pair of metals whose spheres gain most s electrons in r²SCAN. Beside an H, those must also match the metals that hold the electrons in our DFT code. If that leaves no O or no metal, the most changed one is added, which is that within 4 Å whose 1s level the defect moves most, up or down. In, Ga and Zn count as bonded to O within 2.65, 2.35 and 2.5 Å, and to H within 2.45, 2.2 and 2.25, and H to O within 1.3.", "film's_making": "The film is modelled by 7 cubic, periodic and stoichiometric cells of 150 atoms, with no surface and no hydrogen of their own. A learned potential cooled each from a melt, at 30 K/ps from 1,900 to 700 K, at no pressure. Most compositions were cooled more slowly, but those like this one then tend to crystallise. 1 more of this film's cells was dropped for beginning to crystallise. r²SCAN relaxed the cells to zero pressure, though a cube keeps a shear stress of about 1 GPa, and aged them: it put a vacancy (neutral, and +2) or a proton at each O, or a hydride beside each metal atom, relaxed, undid that and relaxed again, and kept any form that was over 0.04 eV lower with no O–O or metal–metal bond. A wider search can still find lower ones. A sputtered or ALD film isn't made so, and its structure may differ.", "known_errors": "Against PySCF's r²SCAN with all electrons in 11 small molecules, the gradients at In, Ga and Zn were on average 10 to 12% too small with the usual potentials, and 2 to 4% with semicore ones, which free the next s and p shells. With either they were about 4% too small at O, and 3% too large at H. In four cells of amorphous InGaZnO₄, semicore potentials raised In's by 10%, Ga's by 9% and Zn's by 4%. No value here is corrected for that. In five defects' cells with the usual potentials, a cutoff of 600 eV or four k-points moved an element's in r²SCAN by under 1% on average. No larger cell was tried, and no second code has repeated a film.", "lab_check": "Against seven measured couplings of Zn, Ga and O in crystalline oxides and hydroxides, r²SCAN's median miss was 20%, which misses our bar of 15%, LAK's 20% and HSE06's 18%. r²SCAN's were 20 to 26% too small at three Ga, 43% at the one Zn, and up to 17% too large at three O. With semicore potentials, which we tried afterwards, its median miss was 18%. We found none at In or H, or in a film.", "series": "Quadrupole couplings: oxygen vacancies in amorphous Ga–Zn oxide (Ga:Zn = 1:5)", "cell": {"name": "cell 1, site 86, from a later search", "atoms_with_no_defect": "Ga12 Zn60 O78", "side_Å": 12.43, "film's_density_g/cm³": 5.27}, "charge": "+2", "metals_about_the_vacant_site_in_the_perfect_film": "GaZn3", "atoms_within_4_Å_of_the_defect_or_described_below,_by_their_numbers_in_this_cell,_xyz_in_Å": "the vacant site: 0.00 0.00 0.00; Zn 64: 1.72 1.40 0.19; Zn 22: -2.08 0.61 -1.08; O 73: 0.41 2.23 1.23; Zn 14: -1.10 1.23 2.25; O 95: 1.19 -1.71 -1.96; O 83: -2.56 0.90 0.91; O 88: 1.45 -2.25 1.08; Ga 0: 2.29 -1.73 -0.45; O 119: 2.94 0.00 -0.20; O 118: -1.25 -0.25 -2.70; Ga 3: 0.15 -1.94 2.38; Ga 8: -0.50 -1.91 -2.52; O 89: -1.68 2.53 -1.14; O 132: -0.71 -0.49 3.20; Zn 25: -0.66 3.59 0.16; O 117: -1.20 -3.02 1.73; O 75: -1.56 -3.01 -1.52; O 102: 2.47 2.45 -1.32; Ga 2: -2.13 -3.09 0.16", "about_this_form": ["The film doesn't go back once this defect is undone, so its changes include a lasting rearrangement."], "nuclei": [{"nucleus": "¹⁷O of atom 83", "is": "the most changed O within 4 Å", "neighbours_(and_how_many_O_each_metal_has)": "Zn at 2.00 Å (4 O), Zn at 2.01 Å (4 O), Zn at 2.05 Å (4 O), Zn at 2.06 Å (4 O)", "from_the_defect_Å": 2.86, "in_the_perfect_film": "Zn at 1.85 Å (3 O), Zn at 1.94 Å (4 O), Zn at 1.95 Å (4 O)", "moved_from_there_Å": 0.42, "in_the_perfect_film_in_r²SCAN": {"C_Q_MHz": 4.7, "η": 0.15}, "C_Q_MHz": {"r²SCAN": -0.85, "LAK": 0.76, "HSE06": -0.9}, "η": {"r²SCAN": 0.7, "LAK": 0.87, "HSE06": 0.63}}, {"nucleus": "⁶⁷Zn of atom 64", "is": "the most changed metal within 4 Å", "neighbours": "O at 1.86, 1.90 and 1.99 Å; nearest metal Zn at 2.85 Å", "from_the_defect_Å": 2.22, "in_the_perfect_film": "O at 1.90, 1.96, 2.03 and 2.10 Å; nearest metal Ga at 2.72 Å", "moved_from_there_Å": 0.3, "in_the_perfect_film_in_r²SCAN": {"C_Q_MHz": 37.9, "η": 0.52}, "C_Q_MHz": {"r²SCAN": 47.9, "LAK": 48.5, "HSE06": 49.1}, "η": {"r²SCAN": 0.64, "LAK": 0.62, "HSE06": 0.7}}], "other_atoms_within_4_Å": {"columns": "the atom (and its neighbours), its distance from the defect in Å, C_Q in MHz in the perfect film in r²SCAN, the same here in r²SCAN, LAK and HSE06, and η here in r²SCAN", "rows": ["Zn 22 (4 O) 2.42 20.6 23.4 23.8 23.7 0.35", "O 73 (Zn4) 2.58 -1.83 -2.65 -2.54 -2.72 0.44", "Zn 14 (4 O) 2.80 23.0 12.7 13.0 12.9 0.47", "O 95 (Ga2Zn) 2.86 5.37 4.97 4.58 5.19 0.94", "O 88 (Ga2Zn) 2.88 5.49 6.57 6.13 6.77 0.56", "Ga 0 (4 O) 2.90 11.6 -15.4 -15.5 -16.1 0.55", "O 119 (GaZn3) 2.94 -2.02 2.08 1.99 2.15 0.71", "O 118 (GaZn3) 2.99 3.45 3.94 3.64 4.08 0.48", "Ga 3 (4 O) 3.08 22.2 22.6 22.4 23.2 0.07", "Ga 8 (4 O) 3.20 15.9 17.9 17.9 18.4 0.26", "O 89 (Zn4) 3.24 1.56 1.89 1.65 2.02 0.20", "O 132 (GaZn3) 3.31 3.38 4.00 3.84 4.13 0.78", "Zn 25 (4 O) 3.65 -14.9 10.3 10.5 10.4 0.58", "O 117 (Ga2Zn) 3.68 -5.37 5.47 5.15 5.64 0.68", "O 75 (Ga2Zn) 3.72 5.12 5.13 4.69 5.34 0.52", "O 102 (Zn4) 3.72 -1.30 1.38 1.25 1.47 0.66", "Ga 2 (4 O) 3.76 -20.4 18.6 18.6 19.3 0.88"]}, "run_times": ["r²SCAN ground state, with core levels and field gradients, in VASP, 2 runs (149 to 150 atoms): 291 to 583 s each on 16 vCPUs (AMD EPYC, Intel Xeon).", "LAK ground state, with core levels and field gradients, in VASP (149 atoms): 425 s on 16 vCPUs (Intel Xeon).", "HSE06 ground state, with core levels and field gradients, in VASP (149 atoms): 3,250 s on 16 vCPUs (Intel Xeon)."]}